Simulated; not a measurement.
{"formula": "WMoSeS3", "space_group": "P3m1", "property": "band gap", "method": {"name": "HSE06, without phonons or spin–orbit coupling, but for the values that name the coupling", "program": "dft", "known_error": "In our tests on 150 semiconductors to which it gave 1 to 4 eV, HSE06 missed the measured gap by 0.3 eV on average, and was up to about 1 eV too narrow in ionic ones."}, "notes": ["The change that spin–orbit coupling makes to the gap is from HSE06 made self-consistent with it.", "In our tests on 16 gaps under 4 eV, HSE06 with the coupling was 0.2 eV narrower than measured on average, and it can be 1 eV narrower in an ionic crystal."], "caution": "The crystal's structure or ground state is in some doubt; see the notes after the results.", "values": {"band_gap_eV": 1.06, "gap_type": "direct", "valence_top_at": "K", "conduction_bottom_at": "K", "least_direct_gap_eV": 1.06, "band_gap_with_spin_orbit_eV": 0.77, "least_direct_gap_with_spin_orbit_eV": 0.77}, "structure": {"cell": {"a": 3.203, "c": 25.254}, "sites": [["W", "1a", 0, 0, 0], ["W", "1b", "1/3", "2/3", 0.2549], ["Mo", "1a", 0, 0, 0.5091], ["Mo", "1b", "1/3", "2/3", 0.7543], ["Se", "1a", 0, 0, 0.1876], ["Se", "1a", 0, 0, 0.3223], ["S", "1a", 0, 0, 0.693], ["S", "1a", 0, 0, 0.8155], ["S", "1b", "1/3", "2/3", 0.0614], ["S", "1b", "1/3", "2/3", 0.4478], ["S", "1b", "1/3", "2/3", 0.5703], ["S", "1b", "1/3", "2/3", 0.9386]], "relaxed_in": "r²SCAN+rVV10", "starting_structure": "a calculated one from the Alexandria database"}, "ground_state": {"method": "r²SCAN+rVV10", "program": "dft", "energy_above_hull_meV_per_atom": 26, "band_gap_eV": 0.78, "band_gap_with_spin_orbit_eV": 0.57, "magnetic_order": "none"}, "notes_on_the_results": {"notes": ["The remaining notes are on the crystal's structure and ground state.", "The crystal's relaxation moved far from the starting structure."]}, "run_times": {"this_property": ["HSE06 single point with band energies, 2 runs (12 atoms): 16 s (25 k-points, bands at 1 k-point) and 58 s (144 k-points, bands at 3 k-points) on 16 vCPUs (AMD EPYC).", "HSE06 single point (12 atoms, 144 k-points): 29 s on 16 vCPUs (AMD EPYC).", "HSE06+SOC single point with band energies (12 atoms, 25 k-points, bands at 1 k-point): 1.7 min on 16 vCPUs (AMD EPYC).", "Together these used 54 vCPU-minutes."]}}